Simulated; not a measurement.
{"material": "ZrO2 with Ca on 9.38% of the cation sites and compensating vacancies on 4.69% of the O sites, stress-free", "wanted": "its permittivity, stiffness and piezoelectric constants", "series": ["Fluorite oxides with 3 Ca on cation sites and 3 anion vacancies, in a cell of 32 formula units, stress-free: the host changes", "ZrO2 with 3 X on cation sites and 3 anion vacancies, in a cell of 32 formula units, stress-free: the element X changes", "ZrO2 with n Ca on cation sites and n anion vacancies, in a cell of 32 formula units, stress-free: the number n changes"], "method": "Plane-wave PAW DFT in our DFT code, at 0 K, in a neutral periodic cell of 32 formula units, Zr29Ca3O61, with a smooth cutoff centred at 570 eV (510 in HSE06). Structures were searched with the learned potential PET-MAD, and relaxed on the forces of r²SCAN+rVV10. The cations are in one fixed quasi-random arrangement. Vacancies and guest anions are on the lowest sites that a search of each stress-free phase found. The search for the tetragonal phase leans against forms in which Hf and Zr lose their eighth bond, so such a form can lie lower. The cell's edges are relaxed and its angles held, but for the monoclinic one. Values in r²SCAN, PBEsol, LDA and HSE06 are each relaxed again in that functional, on its own lattice. Gaps are between the last filled and the first empty level on four k-points that include Γ, after a search for lower electronic states. Optical permittivities and Born charges are by perturbation theory, on k-points that our DFT code refines. The ions' harmonic response, the stiffness and the Berry phases are by finite differences on the k-point (¼, ¼, ¼), and in HSE06 on those four points.", "definitions": "Permittivities are relative and at fixed strain, stiffnesses are at fixed field, and piezoelectric constants are the proper ones. All are those of one domain, with no part from moving walls, hopping defects or a change of phase. Axes 1, 2 and 3 are x, y and z, which lie along or near each cell's a, b and c. In the polar phase a is the long axis, and c points along the polarisation as counted from the fluorite structure. The tetragonal phase has a cell like the fluorite's, and its fourfold axis is that of its largest shift, which is usually a. d33f is along c, with the plane across it clamped. A mean is a third of the trace. The effective polar frequency is that at which one vibration with all the Born charges' strength would give the ions' part of the permittivity. The shifts are means along axis 3, for a field or a strain along it, and linearity is tested only there. Coordinations are Hoppe's effective ones.", "known_errors": ["Mean errors of r²SCAN+rVV10 against measurements at room temperature, with marks that were set beforehand: monoclinic and polar fluorites' static permittivity, 17% on 4 values (mark 25%); bulk yttria-stabilised zirconia's static permittivity, 21% on 4 values (mark 20%) and 44% on 1 change with doping, which misses; doped tetragonal and cubic films' static permittivity, 41% on 6 values (mark 25%), which misses; yttria-stabilised zirconia's optical permittivity, 9% on 1 value (mark 10%).", "For HfO2 and its alloys alone, the sizes were off by these amounts: static permittivity −31 to +145% (8 values).", "For ZrO2 and its alloys alone, the sizes were off by these amounts: static permittivity −11 to +27% (6 values); optical permittivity +9% (1 value).", "Laboratories differ by up to about half on these permittivities. Stiffnesses, piezoelectric constants, strained films and uncompensated vacancies weren't checked against measurements.", "Against denser k-meshes, in one or two doped cells, the semilocal permittivities, stiffnesses and e33 moved by 0.2% at most, and the shears' e by under 2%, but the one k-point splits tetragonal HfO2's two equal principal values by up to 6%.", "In 16 polar cells VASP, along our DFT code's patterns of shifts, differed on average by 2.9% in the ions' part of ε33, 3.7% in e33 and 0.6% in C33.", "In 3 doped hafnias, the standard deviation between two or three quasi-random arrangements was 0 to 2% in the monoclinic phase's mean static permittivity, 1 to 5% in the polar one's, 18 to 39% in the tetragonal one's and 7 to 43% in e33.", "In 5 doped zirconias, the standard deviation between two or three quasi-random arrangements was 0 to 1% in the monoclinic phase's mean static permittivity, 1 to 10% in the polar one's, 2 to 7% in the tetragonal one's and 3 to 32% in e33."], "doubts": ["Some of these results are doubtful; see the notes after them."], "phases": {"polar orthorhombic (Pca2₁)": {"mean_static_permittivity": {"r²SCAN+rVV10": 27.4, "PBEsol": 28.8, "LDA": 26.9, "HSE06": 39.5}, "static_permittivity_11_22_33": {"r²SCAN+rVV10": [24.3, 26.2, 31.8], "PBEsol": [25.8, 27.8, 32.8], "LDA": [23.4, 25.8, 31.7], "HSE06": [23.7, 27.9, 66.8]}, "mean_optical_permittivity": {"r²SCAN+rVV10": 4.83, "PBEsol": 5.27, "LDA": 5.26, "HSE06": 4.49}, "e33_C_per_m2": {"r²SCAN+rVV10": -0.8, "PBEsol": -0.77, "LDA": -0.97, "HSE06": 3.4}, "e31_C_per_m2": {"r²SCAN+rVV10": -0.39, "PBEsol": -0.29, "LDA": 0.13, "HSE06": 4.35}, "e32_C_per_m2": {"r²SCAN+rVV10": -1.03, "PBEsol": -0.91, "LDA": -0.77, "HSE06": 0.35}, "e15_C_per_m2": {"r²SCAN+rVV10": 0.06, "PBEsol": 0.09, "LDA": 0.26, "HSE06": 0.34}, "e24_C_per_m2": {"r²SCAN+rVV10": 0.83, "PBEsol": 0.85, "LDA": 0.89, "HSE06": 1.1}, "d33_pm_per_V": {"r²SCAN+rVV10": -1.5, "PBEsol": -1.6, "LDA": -2.8, "HSE06": 14.5}, "d31_pm_per_V": {"r²SCAN+rVV10": 0.5, "PBEsol": 0.8, "LDA": 2.4, "HSE06": 21.8}, "d32_pm_per_V": {"r²SCAN+rVV10": -2.5, "PBEsol": -2.3, "LDA": -2.0, "HSE06": -9.6}, "d15_pm_per_V": {"r²SCAN+rVV10": 0.9, "PBEsol": 1.4, "LDA": 4.0, "HSE06": 7.8}, "d24_pm_per_V": {"r²SCAN+rVV10": 12.8, "PBEsol": 13.8, "LDA": 13.9, "HSE06": 28.2}, "d33f_pm_per_V": {"r²SCAN+rVV10": -2.25, "PBEsol": -2.25, "LDA": -2.71, "HSE06": 13.57}, "C11_C22_C33_GPa": {"r²SCAN+rVV10": [320, 358, 364], "PBEsol": [308, 346, 350], "LDA": [337, 370, 366], "HSE06": [249, 383, 335]}, "C23_C13_C12_GPa": {"r²SCAN+rVV10": [126, 105, 124], "PBEsol": [123, 104, 121], "LDA": [134, 119, 137], "HSE06": [120, 44, 105]}, "C44_C55_C66_GPa": {"r²SCAN+rVV10": [66, 63, 77], "PBEsol": [62, 60, 74], "LDA": [65, 65, 81], "HSE06": [50, 43, 66]}, "Hill_bulk_and_shear_moduli_GPa": {"r²SCAN+rVV10": [194, 84], "PBEsol": [189, 80], "LDA": [206, 85], "HSE06": [159, 70]}, "gap_eV": {"r²SCAN+rVV10": 3.95, "PBEsol": 3.5, "LDA": 3.48, "HSE06": 5.33}, "lattice_constants_A": {"r²SCAN+rVV10": [5.228, 5.11, 5.129], "PBEsol": [5.213, 5.098, 5.118], "LDA": [5.164, 5.061, 5.078], "HSE06": [5.217, 5.115, 5.12]}, "no_value": {"r²SCAN": "It distorted past our own limits for counting it as that phase, or changed its variant. It ended 0.33 Å rms from the pure polar phase, with 4 atoms over 0.7 Å from its sites, and 45% of the way to the tetragonal phase."}, "what_explains_them_in_r²SCAN+rVV10": {"volume_per_cation_site_A3": 34.26, "density_g_per_cm3": 5.667, "by_element": {"Ca": {"coordination": 6.5, "bond_A": 2.329, "bader_charge_e": 1.59, "mean_born_charge_e": 2.54, "shift_against_O_pm_per_MV_per_cm": 1.29, "shift_against_O_pm_per_percent_of_strain": -1.12}, "Zr": {"coordination": 6.4, "bond_A": 2.135, "bader_charge_e": 2.68, "mean_born_charge_e": 5.28, "shift_against_O_pm_per_MV_per_cm": 1.21, "shift_against_O_pm_per_percent_of_strain": -0.63}, "O": {"coordination": 3.3, "bond_A": 2.146, "bader_charge_e": -1.35, "mean_born_charge_e": -2.63}}, "largest_shear_stress_that_the_held_shape_leaves_GPa": 1.4, "anions'_mean_polar_shift_A": 0.205, "vacancies'_and_guest_anions'_sites": [{"what": "anion vacancy", "bonded_sites": ["Ca", "Zr", "Zr"], "nearest_dopant_A": 2.2, "nearest_vacancy_A": 3.0}, {"what": "anion vacancy", "bonded_sites": ["Zr", "Zr", "Zr"], "nearest_dopant_A": 3.5, "nearest_vacancy_A": 3.0}, {"what": "anion vacancy", "bonded_sites": ["Ca", "Zr", "Zr"], "nearest_dopant_A": 2.0, "nearest_vacancy_A": 3.0}], "effective_polar_frequency_per_cm": 276, "ions'_part_of_the_permittivity_33": {"linear": 27.0, "between fields of ±1 MV/cm": 27.4}, "with_the_ions_clamped": {"e33_C_per_m2": 0.44, "C33_GPa": 414}, "ions'_part_of_e33_C_per_m2": {"linear": -1.24, "between strains of ±0.5%": -1.24}}}, "tetragonal (P4₂/nmc)": {"mean_static_permittivity": {"r²SCAN+rVV10": 34.9, "r²SCAN": 37.6, "PBEsol": 36.9, "LDA": 33.6, "HSE06": 34.9}, "static_permittivity's_principal_values": {"r²SCAN+rVV10": [27.0, 34.7, 43.1], "r²SCAN": [27.6, 37.7, 47.7], "PBEsol": [29.0, 36.4, 45.3], "LDA": [28.2, 32.6, 40.1], "HSE06": [26.9, 35.2, 42.5]}, "mean_optical_permittivity": {"r²SCAN+rVV10": 4.9, "r²SCAN": 4.88, "PBEsol": 5.35, "LDA": 5.35, "HSE06": 4.54}, "Hill_bulk_and_shear_moduli_GPa": {"r²SCAN+rVV10": [190, 74]}, "gap_eV": {"r²SCAN+rVV10": 4.47, "r²SCAN": 4.49, "PBEsol": 3.93, "LDA": 3.9, "HSE06": 5.65}, "lattice_constants_A": {"r²SCAN+rVV10": [5.106, 5.152, 5.125], "r²SCAN": [5.117, 5.172, 5.137], "PBEsol": [5.092, 5.134, 5.113], "LDA": [5.053, 5.081, 5.07], "HSE06": [5.101, 5.152, 5.122]}, "share_of_Hf_and_Zr_with_eight_bonds_of_those_that_vacancies_allow": {"r²SCAN+rVV10": 0.83, "r²SCAN": 0.77, "PBEsol": 0.77, "LDA": 0.94, "HSE06": 0.72}, "what_explains_them_in_r²SCAN+rVV10": {"volume_per_cation_site_A3": 33.7, "density_g_per_cm3": 5.761, "by_element": {"Ca": {"coordination": 6.7, "bond_A": 2.34, "bader_charge_e": 1.59, "mean_born_charge_e": 2.51, "shift_against_O_pm_per_MV_per_cm": 0.93}, "Zr": {"coordination": 6.7, "bond_A": 2.153, "bader_charge_e": 2.69, "mean_born_charge_e": 5.37, "shift_against_O_pm_per_MV_per_cm": 1.2}, "O": {"coordination": 3.5, "bond_A": 2.163, "bader_charge_e": -1.36, "mean_born_charge_e": -2.68}}, "largest_shear_stress_that_the_held_shape_leaves_GPa": 0.6, "anions'_mean_tetragonal_shift_along_a_b_c_A": [0.02, 0.18, 0.06], "vacancies'_and_guest_anions'_sites": [{"what": "anion vacancy", "bonded_sites": ["Zr", "Zr", "Zr", "Zr"], "nearest_dopant_A": 4.0, "nearest_vacancy_A": 5.7}, {"what": "anion vacancy", "bonded_sites": ["Ca", "Zr", "Zr", "Zr"], "nearest_dopant_A": 2.1, "nearest_vacancy_A": 3.3}, {"what": "anion vacancy", "bonded_sites": ["Ca", "Ca", "Zr", "Zr"], "nearest_dopant_A": 2.1, "nearest_vacancy_A": 3.3}], "effective_polar_frequency_per_cm": 243, "ions'_part_of_the_permittivity_33": {"linear": 29.8, "between fields of ±1 MV/cm": 29.9}}}, "monoclinic (P2₁/c)": {"mean_static_permittivity": {"r²SCAN+rVV10": 19.0, "r²SCAN": 19.5, "PBEsol": 19.9, "LDA": 18.6, "HSE06": 18.8}, "static_permittivity's_principal_values": {"r²SCAN+rVV10": [16.6, 19.6, 20.8], "r²SCAN": [17.0, 20.1, 21.3], "PBEsol": [17.4, 20.4, 21.8], "LDA": [16.3, 19.1, 20.4], "HSE06": [16.6, 19.3, 20.5]}, "mean_optical_permittivity": {"r²SCAN+rVV10": 4.66, "r²SCAN": 4.63, "PBEsol": 5.05, "LDA": 5.05, "HSE06": 4.32}, "Hill_bulk_and_shear_moduli_GPa": {"r²SCAN+rVV10": [190, 81]}, "gap_eV": {"r²SCAN+rVV10": 4.06, "r²SCAN": 4.1, "PBEsol": 3.6, "LDA": 3.57, "HSE06": 5.24}, "lattice_constants_A": {"r²SCAN+rVV10": [5.331, 5.177, 5.202], "r²SCAN": [5.349, 5.192, 5.212], "PBEsol": [5.32, 5.169, 5.195], "LDA": [5.273, 5.13, 5.156], "HSE06": [5.334, 5.183, 5.194]}, "what_explains_them_in_r²SCAN+rVV10": {"angles_deg": [90.0, 90.0, 98.6], "volume_per_cation_site_A3": 35.49, "density_g_per_cm3": 5.47, "by_element": {"Ca": {"coordination": 6.3, "bond_A": 2.326, "bader_charge_e": 1.59, "mean_born_charge_e": 2.51, "shift_against_O_pm_per_MV_per_cm": 0.58}, "Zr": {"coordination": 6.4, "bond_A": 2.131, "bader_charge_e": 2.67, "mean_born_charge_e": 5.21, "shift_against_O_pm_per_MV_per_cm": 0.59}, "O": {"coordination": 3.3, "bond_A": 2.141, "bader_charge_e": -1.35, "mean_born_charge_e": -2.6}}, "largest_shear_stress_that_the_held_shape_leaves_GPa": 0.2, "vacancies'_and_guest_anions'_sites": [{"what": "anion vacancy", "bonded_sites": ["Ca", "Zr", "Zr"], "nearest_dopant_A": 2.1, "nearest_vacancy_A": 2.9}, {"what": "anion vacancy", "bonded_sites": ["Ca", "Zr", "Zr"], "nearest_dopant_A": 2.0, "nearest_vacancy_A": 2.9}, {"what": "anion vacancy", "bonded_sites": ["Zr", "Zr", "Zr"], "nearest_dopant_A": 3.6, "nearest_vacancy_A": 5.5}], "effective_polar_frequency_per_cm": 340, "ions'_part_of_the_permittivity_33": {"linear": 14.9, "between fields of ±1 MV/cm": 14.9}}}}, "changes": {"from": "ZrO2, stress-free", "the polar phase's mean static permittivity": {"r²SCAN+rVV10": 2.4, "PBEsol": 2.4, "LDA": 2.4, "HSE06": 14.7, "methods_agree_on_the_sign": "yes"}, "the polar phase's e33, in C/m²": {"r²SCAN+rVV10": 0.86, "PBEsol": 0.79, "LDA": 0.81, "HSE06": 4.81, "methods_agree_on_the_sign": "yes"}, "the polar phase's d33 with its plane clamped, in pm/V": {"r²SCAN+rVV10": 2.18, "PBEsol": 2.04, "LDA": 2.05, "HSE06": 17.13, "methods_agree_on_the_sign": "yes"}, "the tetragonal phase's mean static permittivity": {"r²SCAN+rVV10": -13.8, "r²SCAN": -19.2, "PBEsol": -14.6, "LDA": -6.6, "HSE06": -17.4, "methods_agree_on_the_sign": "yes"}, "the monoclinic phase's mean static permittivity": {"r²SCAN+rVV10": -0.8, "r²SCAN": -0.6, "PBEsol": -0.7, "LDA": -0.9, "HSE06": -0.4, "methods_agree_on_the_sign": "yes"}}, "r²SCAN+rVV10_structure_of_the_polar_phase": {"cell_A": [[10.456, 0.0, 0.0], [0.0, 10.221, 0.0], [0.0, 0.0, 10.259]], "fractional_positions": {"Ca": "0.9884 0.0000 0.9946; 0.7568 0.4918 0.7538; 0.4967 0.4997 0.5043", "Zr": "0.9824 0.9934 0.5046; 0.0056 0.7609 0.7642; 0.0127 0.7572 0.2591; 0.0065 0.4901 0.9870; 0.0032 0.4860 0.4867; 0.0136 0.2591 0.7417; 0.0131 0.2514 0.2406; 0.7598 0.9960 0.7430; 0.7658 0.9982 0.2492; 0.7478 0.7700 0.9984; 0.7258 0.7755 0.4973; 0.7534 0.4836 0.2671; 0.7390 0.2631 0.9997; 0.7338 0.2577 0.5028; 0.4870 0.9911 0.9963; 0.4790 0.9970 0.4984; 0.4957 0.7545 0.7372; 0.5153 0.7546 0.2459; 0.4887 0.4843 0.0089; 0.5150 0.2591 0.7506; 0.5144 0.2530 0.2534; 0.2599 0.9895 0.7544; 0.2630 0.9872 0.2501; 0.2311 0.7545 0.0041; 0.2290 0.7590 0.5066; 0.2721 0.4848 0.7522; 0.2673 0.4883 0.2509; 0.2377 0.2525 0.0006; 0.2402 0.2563 0.4969", "O": "0.8573 0.8717 0.8677; 0.8736 0.8441 0.6242; 0.8626 0.8636 0.3758; 0.8753 0.8356 0.1301; 0.8778 0.6271 0.8932; 0.9085 0.6023 0.3461; 0.8811 0.3468 0.8786; 0.8914 0.3784 0.6141; 0.8662 0.3526 0.3702; 0.8835 0.4056 0.1237; 0.9282 0.0924 0.7865; 0.8104 0.0835 0.5631; 0.9349 0.0900 0.3256; 0.8233 0.1161 0.0965; 0.6125 0.8550 0.8701; 0.6196 0.8976 0.6187; 0.6108 0.8877 0.3715; 0.6370 0.8978 0.1180; 0.6375 0.6487 0.6330; 0.6645 0.6457 0.3540; 0.6176 0.6366 0.0825; 0.6134 0.3860 0.8849; 0.6375 0.3691 0.6312; 0.6223 0.3816 0.3750; 0.6361 0.3845 0.1321; 0.6767 0.1442 0.8404; 0.5645 0.1507 0.5787; 0.6744 0.1478 0.3330; 0.5646 0.1536 0.0772; 0.3588 0.8488 0.8720; 0.3783 0.8635 0.6217; 0.3590 0.8482 0.3743; 0.3917 0.8512 0.1201; 0.4458 0.5913 0.8364; 0.3310 0.6202 0.6087; 0.4231 0.5976 0.3074; 0.3265 0.5927 0.0724; 0.3699 0.3578 0.8796; 0.3775 0.3491 0.6335; 0.3647 0.3531 0.3709; 0.3861 0.3515 0.1260; 0.4311 0.0838 0.8206; 0.3094 0.0867 0.5698; 0.4282 0.0867 0.3216; 0.3154 0.0804 0.0682; 0.1199 0.8790 0.8733; 0.1243 0.8870 0.6298; 0.1126 0.8890 0.3813; 0.1395 0.8770 0.1355; 0.1497 0.6311 0.8498; 0.0447 0.6462 0.5987; 0.1643 0.6363 0.3574; 0.0654 0.6459 0.0994; 0.1236 0.3845 0.8661; 0.1441 0.3968 0.6161; 0.1166 0.3830 0.3645; 0.1444 0.3983 0.1165; 0.1784 0.1529 0.8226; 0.0643 0.1641 0.5617; 0.1807 0.1532 0.3153; 0.0703 0.1776 0.0711"}}, "notes_on_the_results": {"doubts": ["In every method the polar cell lies 27 to 42% of the way from the pure phase to the tetragonal phase, so its piezoelectric constants can be far from an undistorted one's.", "The polar phase's softest strain has a modulus of 60 GPa in r²SCAN+rVV10, 57 GPa in PBEsol, 59 GPa in LDA and 32 GPa in HSE06, so the constants d that involve it are uncertain.", "The methods disagree widely on the polar phase's e33, in C/m²: from -0.97 to 3.4.", "In r²SCAN, PBEsol and HSE06 the tetragonal cell has distorted with the cell's own period, and only 72 to 77% of the Hf and Zr that could have eight bonds keep them. That can halve its permittivity. The other methods are in a less distorted form."]}, "run_times": ["one phase's search with PET-MAD, and its r²SCAN+rVV10 relaxations in our DFT code, 3 runs (93 atoms): 1,470 to 3,116 s each on 4 vCPUs (AMD EPYC).", "one phase's search with PET-MAD, and its r²SCAN+rVV10 relaxations in our DFT code, 3 runs (93 atoms): 2,262 to 5,533 s each on 8 vCPUs (AMD EPYC).", "r²SCAN+rVV10 relaxations and responses to fields and strains, for 3 phases, in our DFT code (93 atoms): 2,341 s on 16 vCPUs (AMD EPYC).", "the phases relaxed again in r²SCAN, in our DFT code, with steps from PET-MAD (93 atoms): 244 s on 8 vCPUs (AMD EPYC).", "r²SCAN relaxations and responses to fields and strains, for 2 phases, in our DFT code (93 atoms): 786 s on 16 vCPUs (AMD EPYC).", "the phases relaxed again in PBEsol, in our DFT code, with steps from PET-MAD (93 atoms): 138 s on 8 vCPUs (AMD EPYC).", "PBEsol relaxations and responses to fields and strains, for 3 phases, in our DFT code (93 atoms): 852 s on 16 vCPUs (AMD EPYC).", "the phases relaxed again in LDA, in our DFT code, with steps from PET-MAD (93 atoms): 151 s on 8 vCPUs (AMD EPYC).", "LDA relaxations and responses to fields and strains, for 3 phases, in our DFT code (93 atoms): 730 s on 16 vCPUs (AMD EPYC).", "HSE06 relaxations and responses to fields and strains, for 3 phases, in our DFT code (93 atoms): 322 s on one H200."]}